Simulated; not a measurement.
{"formula": "LaMnFeP2", "space_group": "I-4m2", "property": "altermagnetism and spin splitting", "method": {"name": "r²SCAN", "program": "dft", "known_error": "Its classing of a given order agreed with a second analysis for all 137 antiferromagnets in our tests, so it is as sure as the calculated order and structure."}, "notes": ["The remaining notes are on the crystal's structure and ground state.", "r²SCAN puts the magnetic metals Cr, Fe and Co too low in energy beside many of their compounds, so one that has been made can seem unstable, most of all where that element is among its competing phases.", "r²SCAN can give a metal moments that are too large, or that the real one lacks, and can choose the wrong order."], "caution": "The crystal's structure or ground state is in some doubt; see the notes after the results.", "values": {"is_altermagnet": false, "largest_spin_moment_within_a_sphere_μB": 3.09}, "structure": {"cell": {"a": 3.862, "c": 11.701}, "sites": [["La", "2a", 0, 0, 0], ["Mn", "2c", 0, 0.5, 0.25], ["Fe", "2d", 0, 0.5, 0.75], ["P", "4e", 0, 0, 0.3616]], "relaxed_in": "r²SCAN", "starting_structure": "a calculated one from the Open Quantum Materials Database"}, "ground_state": {"method": "r²SCAN", "program": "dft", "energy_above_hull_meV_per_atom": 88, "magnetic_order": "antiferromagnetic"}, "notes_on_the_results": {"notes": ["In the calculated order, spins are opposed in half of the Fe–Mn pairs at 2.73 Å and in all of the Fe–Fe pairs at 3.86 Å. The real crystal's pattern can be another.", "It isn't an altermagnet, since a translation takes one spin's atoms to the other's, which makes the two spins' bands the same at every k-point. None of the orders that were searched is one.", "The remaining notes are on the crystal's structure and ground state.", "In its magnetic order, a distortion strains the crystal by up to 0.8%, which is averaged out in the structure that is given."]}}